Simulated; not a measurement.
{"formula": "FeSeO4", "space_group": "Pnma", "property": "Bader charges", "method": {"name": "r²SCAN+U (U = 2.5 eV on Fe), with Bader's analysis of the density", "program": "our DFT code", "known_error": "In our tests on over 100 crystals, our DFT code's and VASP's mean charges of an element differed by 0.01 e in the median, and by about 0.3 e at most, in perchlorates, where our DFT code's match a calculation with all the electrons."}, "notes": ["A Bader charge is not an oxidation state: in a salt it's usually smaller, and in an alloy it also counts how the atoms share the space.", "Our own script averages the atoms' charges, and gives any maximum of the density on a bond between two like atoms of a non-metal or metalloid to those atoms.", "The remaining notes are on the crystal's structure and ground state.", "In our tests on oxides, the gap in r²SCAN with a U missed measured ones by 0.5 eV on average, and was about as often too wide as too narrow.", "r²SCAN+U can choose the wrong magnetic order, or give one to a crystal that really has none."], "values": {"mean_charges_e": {"Fe": 1.57, "Se": 3.0, "O": -1.14}, "mean_basin_volumes_Å3": {"Fe": 10.0, "Se": 8.1, "O": 14.8}}, "structure": {"cell": {"a": 9.181, "b": 6.833, "c": 4.959}, "sites": [["Fe", "4a", 0, 0, 0], ["Se", "4c", 0.1796, 0.25, 0.4762], ["O", "4c", 0.1194, 0.25, 0.7909], ["O", "4c", 0.361, 0.25, 0.4524], ["O", "8d", 0.125, 0.0484, 0.3295]], "relaxed_in": "r²SCAN+U (U = 2.5 eV on Fe)", "starting_structure": "a guess, made by putting other elements into another crystal's structure, and relaxing or resizing it with learned potentials"}, "ground_state": {"method": "r²SCAN+U", "program": "our DFT code", "energy_above_hull_meV_per_atom": 76, "magnetic_order": "antiferromagnetic"}, "run_times": {"this_property": ["Our DFT code, r²SCAN+U single point with Bader charges (24 atoms, 120 k-points, spin-polarised): 66 s on 16 vCPUs (Intel Xeon)."]}}